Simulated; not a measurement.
{"property": "how strain changes a hop's barrier", "host": "fluorite-type CoSi2", "formula": "CoSi2", "defect": "Cu on a site of Co paired with a vacancy of Co", "symbol": "Cu_Co–v_Co", "method": "Plane-wave PAW DFT, in a supercell of 96 sites with 5×5×5 k-points, Methfessel–Paxton smearing of 0.2 eV and the defect's own symmetry, at 0 K and without vibrations, dispersion or spin–orbit coupling. The starts are the lowest form and the highest saddle of the lowest path for long-range travel that a search with elastic bands had found in r²SCAN, without strain and with an older build. That path keeps the vacancy within 5.2 Å of the guest. PBEsol relaxed the atoms to 0.005 eV/Å without strain, and to 0.01 at each strain of the series. The saddle, to twice those forces, came from a minimum-mode search on 2×2×2 k-points that tested its curvature and order once but not its ends, and was mostly followed by relaxations across that mode and our own Newton steps along it. r²SCAN and RPBE each moved the atoms again, without strain. Each method has its own lattice and elastic constants, and its cutoff's middle is 390 eV in PBEsol, 570 eV in r²SCAN and 390 eV in RPBE. Each relaxed cell was searched for lower electronic states of that symmetry. A strained one starts from the unstrained structure and magnetic order, so another form may come lower under strain. Dipoles come from the stress less the perfect supercell's, averaged over the defect's own symmetry.", "known_error": "This kind missed its check against measurements. The main methods missed five measured migration volumes, all small and four of them in metals, by 93% of their mean size on average, and one in its sign. PBEsol came within 15% on average of ten activation volumes of diffusion in Cu, Ag, Au and Al, but those are mostly the vacancy's formation. Five interstitials' anisotropies at rest in bcc metals came within 4% on average, though four were measured only as one range. No compound or saddle's anisotropy was checked. The k-mesh suits the barrier and the migration volume, in which its error mostly cancels, but is coarse for each state's own relaxation volume and dipole. ", "definitions": "Strain and stress are positive in tension. The conventional cell's a lies along x and its b in the plane of x and y, and tensors are listed as xx, yy, zz, yz, xz and xy. The elastic dipole is minus the formation energy's slope in the strain, with the atoms' chemical potentials fixed. The relaxation volume is that energy's slope in the pressure, where 1 Å³ is 6.24 meV/GPa. It's the crystal's change of volume at a fixed number of sites. An atom's listed neighbours are only its nearest, and may leave out bonds that are over about a tenth longer. So these volumes and the series leave out the new site that a vacancy's atom may take elsewhere, which its formation volume and enthalpy would include. The barrier is the saddle's energy over the lowest form's, which needn't lie beside it, and leaves out the defect's formation. The migration dipole is the saddle's less the mean over the lowest form's orientations, and a positive migration volume means that pressure raises the barrier. Under biaxial strain the crystal is a film on the named plane with a free face, and under uniaxial stress a bar along the named direction with free sides, both by linear elasticity. Slopes are for the printed orientation under each equivalent plane or direction. The series takes at each sign the one that lowers the energy most, as if the defect could turn, and does so for the form and the saddle separately, so it gives the easiest copy of this hop, which needn't be enough for long-range travel. The barrier's slopes hold only while a strain splits the lowest form's orientations by less than kT.", "notes": ["Another saddle on the path lay within 0.15 eV of this one, and could become the highest under strain."], "host_crystal": {"space_group": "Fm-3m", "a_b_c_Å": {"PBEsol": [5.312, 5.312, 5.312], "r²SCAN": [5.315, 5.315, 5.315], "RPBE": [5.391, 5.391, 5.391]}, "volume_per_atom_Å3": {"PBEsol": 12.49, "r²SCAN": 12.51, "RPBE": 13.05}, "bulk_modulus_GPa": {"PBEsol": 194, "r²SCAN": 197, "RPBE": 171}, "elastic_constants_in_PBEsol_GPa": {"C11": 263, "C12": 160, "C44": 96}}, "lowest_form": {"structure_in_PBEsol": {"point_group_within_0.04_Å": "mm2", "in_words": "One Cu has 8 Si at 2.37 to 2.38 Å, and lies on a site of Co, which in the perfect crystal has 8 neighbours at a mean 2.30 Å. A site of Co, which in the perfect crystal has 8 neighbours at a mean 2.30 Å, is empty, with 8 Si at 2.16 to 2.28 Å from its middle.", "nearest_atoms_Å": ["Cu 1.33 -1.33 0.00", "Si -0.09 0.09 -1.27", "Si -0.09 0.09 1.27", "Si -2.63 2.63 1.30", "Si -2.63 2.63 -1.30", "Si -2.66 0.03 1.31", "Si -0.03 2.66 1.31", "Si -0.03 2.66 -1.31", "Si -2.66 0.03 -1.31", "Si 2.71 0.03 1.37", "Si -0.03 -2.71 -1.37", "Si 2.71 0.03 -1.37", "Si -0.03 -2.71 1.37", "Si 2.70 -2.70 1.38", "Si 2.70 -2.70 -1.38"]}, "Bader_charges_and_volumes_in_PBEsol": "Cu -0.81 e and 13.5 Å³; the perfect host's Co -1.17 e and 13.5 Å³; the perfect host's Si +0.58 e and 12.0 Å³", "elastic_dipole_eV": {"PBEsol": [-1.2, -1.2, -2.6, 0.0, 0.0, -0.2], "r²SCAN": [-0.7, -0.7, -2.0, 0.0, 0.0, -0.2], "RPBE": [-0.9, -0.9, -2.4, 0.0, 0.0, -0.3]}, "relaxation_volume_Å3": {"PBEsol": -1.4, "r²SCAN": -0.9, "RPBE": -1.3}}, "saddle": {"structure_in_PBEsol": {"point_group_within_0.04_Å": "1", "in_words": "One Cu lies between the sites, with 4 Si at 2.25 to 2.43 Å and 1 Co at 2.39 Å. One Si has 6 Si at 2.35 to 2.56 Å and 1 Cu at 2.43 Å, and lies 0.34 Å from a site of Co, which in the perfect crystal has 8 neighbours at a mean 2.30 Å. One Co lies between the sites, with 7 Si at 2.33 to 2.47 Å, 1 Cu at 2.39 Å and 2 Co at 2.53 Å. A site of Co, which in the perfect crystal has 8 neighbours at a mean 2.30 Å, is empty, with 7 Si at 2.27 to 2.40 Å from its middle. A site of Co, which in the perfect crystal has 8 neighbours at a mean 2.30 Å, is empty, with 7 Si at 2.15 to 2.34 Å from its middle. A site of Si, which in the perfect crystal has 4 neighbours at a mean 2.30 Å, is empty, with 1 Si at 1.96 Å and 1 Co at 2.19 Å from its middle.", "nearest_atoms_Å": ["Si -1.69 1.27 -1.05", "Co 0.81 -1.19 1.46", "Cu -0.05 -0.47 -0.64", "Si -0.43 2.81 0.22", "Si 2.06 0.25 0.12", "Co -1.81 -1.16 1.35", "Si -0.59 0.20 2.70", "Si -0.54 0.09 -2.77", "Si -0.54 2.76 2.74", "Si 2.05 0.14 -2.54", "Si 2.06 -2.52 -2.55", "Si 2.10 2.77 0.12", "Si 2.08 2.77 2.73", "Si -0.59 -2.52 -2.54", "Si 2.14 0.18 2.79", "Si -0.66 -2.63 0.08", "Si 2.14 -2.58 0.06", "Si 2.15 -2.59 2.80", "Si -3.33 0.03 0.17", "Si -0.63 -2.58 2.79"]}, "Bader_charges_and_volumes_in_PBEsol": "Cu -0.23 e and 13.6 Å³; Si -0.33 e and 15.5 Å³; Co -0.36 e and 10.8 Å³", "elastic_dipole_eV": {"PBEsol": [2.0, 3.3, 4.7, -0.8, 1.4, 1.5], "r²SCAN": [2.6, 4.5, 5.8, -1.4, 1.1, 1.5], "RPBE": [2.6, 3.7, 5.3, -1.3, 1.3, 1.1]}, "relaxation_volume_Å3": {"PBEsol": 2.7, "r²SCAN": 3.5, "RPBE": 3.6}}, "hop": {"largest_moves_between_its_ends": "Cu by (-1.1, 1.4, 1.1) Å", "barrier_eV": {"PBEsol": 2.45, "r²SCAN": 2.63, "RPBE": 2.22}, "migration_dipole_eV": {"PBEsol": [3.7, 4.9, 6.3, -0.8, 1.4, 1.5], "r²SCAN": [3.7, 5.6, 6.9, -1.4, 1.1, 1.5], "RPBE": [4.0, 5.1, 6.7, -1.3, 1.3, 1.1]}, "migration_volume_Å3": {"PBEsol": 4.1, "r²SCAN": 4.4, "RPBE": 4.9}, "slopes_of_the_barrier": {"meV_per_%_of_biaxial_strain": {"(0 0 1)": {"PBEsol": -9, "r²SCAN": -10, "RPBE": -8}, "(0 1 0)": {"PBEsol": -40, "r²SCAN": -39, "RPBE": -43}, "(1 0 0)": {"PBEsol": -67, "r²SCAN": -80, "RPBE": -68}}, "meV_per_%_of_strain_under_uniaxial_stress": {"[1 0 0]": {"PBEsol": 6, "r²SCAN": 10, "RPBE": 5}, "[0 1 0]": {"PBEsol": -11, "r²SCAN": -16, "RPBE": -10}, "[0 0 1]": {"PBEsol": -30, "r²SCAN": -34, "RPBE": -32}}}, "classical_rates_with_an_assumed_prefactor_of_1e13_per_s": {"at_400_°C": {"log10_of_hops_per_s": {"PBEsol": -5.3, "r²SCAN": -6.7, "RPBE": -3.6}, "factor_at_1_GPa_of_pressure": {"PBEsol": 0.64, "r²SCAN": 0.62, "RPBE": 0.59}, "range_of_the_methods_in_decades": 3.1}}}, "agreement_of_the_methods": "Each of the defect's volumes and slopes has 3 methods. Of the 9 that aren't close to zero, they agree on every sign, and their range is a median 21% of the largest size.", "series_in_PBEsol": {"hydrostatic_pressure": {"volume_change_%": [-1.5, 0.0, 1.5], "pressure_GPa": [3.02, 0.0, -2.81], "lowest_form": {"mean_distance_from_Cu_to_its_8_nearest_Si_Å": [2.362, 2.375, 2.389], "mean_distance_from_an_empty_site_of_Co_to_its_neighbours_Å": [2.223, 2.243, 2.263]}, "saddle": {"mean_distance_from_Cu_to_its_4_nearest_Si_Å": [2.336, 2.349, 2.363], "mean_distance_from_an_empty_site_of_Co_to_its_neighbours_less_any_that_has_left_its_site_Å": [2.274, 2.293, 2.314]}, "barrier_eV": [2.521, 2.449, 2.372]}, "biaxial_strain_on_(0 0 1)_unless_another_is_named": {"strain_%": [-2.0, -1.0, 0.0, 1.0, 2.0], "stress_GPa": [-4.57, -2.27, 0.0, 2.28, 4.63], "volume_change_per_unit_strain": 0.78, "lowest_form": {"plane": ["(0 1 0)", "(0 1 0)", null, "(0 0 1)", "(0 0 1)"], "mean_distance_from_Cu_to_its_8_nearest_Si_Å": [2.364, 2.369, 2.375, 2.384, 2.394], "mean_distance_from_an_empty_site_of_Co_to_its_neighbours_Å": [2.224, 2.233, 2.243, 2.252, 2.264]}, "saddle": {"plane": ["(0 0 1)", "(0 0 1)", null, "(1 0 0)", "(1 0 0)"], "mean_distance_from_Cu_to_its_4_nearest_Si_Å": [2.338, 2.343, 2.349, 2.359, 2.37], "mean_distance_from_an_empty_site_of_Co_to_its_neighbours_less_any_that_has_left_its_site_Å": [2.276, 2.284, 2.293, 2.305, 2.319]}, "barrier_eV": [2.525, 2.478, 2.449, 2.411, 2.386]}, "uniaxial_stress_along_[1 0 0]_unless_another_is_named": {"strain_%": [-1.0, 0.0, 1.0], "stress_GPa": [-1.47, 0.0, 1.36], "volume_change_per_unit_strain": 0.24, "lowest_form": {"direction": ["[0 0 1]", null, "[1 0 0]"], "mean_distance_from_Cu_to_its_8_nearest_Si_Å": [2.374, 2.375, 2.378], "mean_distance_from_an_empty_site_of_Co_to_its_neighbours_Å": [2.239, 2.243, 2.245]}, "saddle": {"direction": ["[1 0 0]", null, "[0 0 1]"], "mean_distance_from_Cu_to_its_4_nearest_Si_Å": [2.349, 2.349, 2.352], "mean_distance_from_an_empty_site_of_Co_to_its_neighbours_less_any_that_has_left_its_site_Å": [2.291, 2.293, 2.296]}, "barrier_eV": [2.461, 2.449, 2.429]}}, "run_times": ["PBEsol relaxation and search for lower states of the perfect supercell, in the DFT code (96 atoms): 67 s on 16 vCPUs (AMD EPYC).", "PBEsol relaxation and search for lower states, in the DFT code (95 atoms): 323 s on 16 vCPUs (Intel Xeon).", "PBEsol relaxations and searches for lower states under strain of the perfect supercell, in the DFT code, 6 runs (96 atoms): 113 to 405 s each on 16 vCPUs (AMD EPYC).", "PBEsol relaxations and searches for lower states under strain, in the DFT code (95 atoms): 386 s on 16 vCPUs (AMD EPYC).", "PBEsol relaxations and searches for lower states under strain, in the DFT code, in which at least one calculation stopped for want of memory, 2 runs (95 atoms): 308 to 487 s each on 16 vCPUs (AMD EPYC).", "PBEsol relaxations and searches for lower states under strain, in the DFT code, 2 runs (95 atoms): 253 to 642 s each on 32 vCPUs (AMD EPYC).", "PBEsol saddle search, in the DFT code (95 atoms): 154 s on 16 vCPUs (AMD EPYC).", "PBEsol saddle search and search for lower states, in the DFT code, in which at least one calculation stopped for want of memory (95 atoms): 402 s on 16 vCPUs (AMD EPYC).", "PBEsol saddle search and search for lower states, in the DFT code (95 atoms): 676 s on 32 vCPUs (Intel Xeon).", "PBEsol saddle searches and searches for lower states under strain, in the DFT code, in which at least one calculation stopped for want of memory, 3 runs (95 atoms): 265 to 311 s each on 16 vCPUs (AMD EPYC).", "PBEsol saddle searches and searches for lower states under strain, in the DFT code, 3 runs (95 atoms): 509 to 1,448 s each on 32 vCPUs (AMD EPYC, Intel Xeon).", "r²SCAN relaxation and search for lower states of the perfect supercell, in the DFT code (96 atoms): 124 s on 16 vCPUs (AMD EPYC).", "r²SCAN relaxation and search for lower states, in the DFT code (95 atoms): 661 s on 16 vCPUs (AMD EPYC).", "r²SCAN saddle search and search for lower states, in the DFT code, in which at least one calculation stopped for want of memory (95 atoms): 752 s on 16 vCPUs (AMD EPYC).", "r²SCAN saddle search and search for lower states, in the DFT code (95 atoms): 845 s on 32 vCPUs (AMD EPYC).", "RPBE relaxation and search for lower states of the perfect supercell, in the DFT code (96 atoms): 47 s on 16 vCPUs (AMD EPYC).", "RPBE relaxation and search for lower states, in the DFT code (95 atoms): 344 s on 16 vCPUs (AMD EPYC).", "RPBE saddle search and search for lower states, in the DFT code, in which at least one calculation stopped for want of memory (95 atoms): 354 s on 16 vCPUs (AMD EPYC).", "RPBE saddle search and search for lower states, in the DFT code (95 atoms): 398 s on 32 vCPUs (AMD EPYC)."]}